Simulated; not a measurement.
{"formula": "HfCoZn", "space_group": "Cmcm", "property": "optical response and colour of a metal", "method": {"name": "r²SCAN", "program": "dft", "known_error": "In our tests on 21 metals, its reflectance near 633 nm missed the measured one by 4 percentage points in the median, but by 19 to 28 in copper, TiN and AuAl₂, and in an earlier test by 38 in VN."}, "notes": ["The spectrum is that of independent particles, without local fields or spin–orbit coupling. The free electrons' damping isn't calculated, but taken as 0.1 eV. The transitions between bands are smeared by 0.1 eV, and their lifetimes, which would smooth peaks and dips, are left out.", "A reflectance is a flat surface's at normal incidence, and the colour is that of its mirror reflection in daylight. They and ε are means over polarisations. The film is free-standing and has that mean ε, and the sunlight is AM1.5G. The sphere is far smaller than the wavelength, and a value for a range is a mean over photon energy.", "The lowest plasmon is taken as the first energy at which ε₁ rises through zero with an ε₂ under 2, or under 5 if that zero is sharp. The strongest peak of energy loss can lie far higher. Over 8 eV ε₁ often grazes zero, so the plasmon can be many eV wide, and another zero could have counted. Its energy hasn't been tested against measurement."], "structure": {"cell": {"a": 3.981, "b": 8.879, "c": 5.027}, "sites": [["Hf", "4c", 0, 0.2914, 0.25], ["Co", "4c", 0, 0.5965, 0.25], ["Zn", "4a", 0, 0, 0]], "relaxed_in": "r²SCAN", "starting_structure": "a calculated one from the Alexandria database"}, "values": {"unscreened_plasma_energy_of_free_electrons_eV": 4.59, "least_unscreened_plasma_energy_over_polarisations_eV": 3.42, "polarisation_of_plasmon_and_onset": "along a", "lowest_plasmon_eV": 15.4, "interband_onset_eV": null, "reflectance_percent": {"450 nm": 52, "550 nm": 56, "633 nm": 54, "650 nm": 53}, "permittivity_at_633_nm": {"ε1": 4.0, "ε2": 24}, "interband_ε2": {"0.5 eV": 41, "0.75 eV": 28, "1 eV": 27, "1.25 eV": 23, "1.5 eV": 21, "2 eV": 23, "3 eV": 15, "5 eV": 8.6}, "colour_CIELAB": {"L*": 79, "a*": -2, "b*": 2, "C*": 3}, "sunlight_absorbed_by_an_opaque_piece_percent": 43, "daylight_through_a_10_nm_film_percent": 20, "width_of_hyperbolic_range_eV": 0.0, "absorption_of_a_small_sphere_in_water_um2_per_um3": {"400 to 700 nm": 13, "700 to 1350 nm": 5.7}, "mean_interband_ε2_from_800_to_2500_nm": 27}, "ground_state": {"method": "r²SCAN", "program": "dft", "energy_above_hull_meV_per_atom": 0, "magnetic_order": "none"}, "notes_on_the_results": {"notes": ["The free electrons' plasma energy is 4.59 eV (5.6 along a, 3.4 along b and 4.5 along c). The plasmon is given for light polarised along a, where the crystal conducts best. That polarisation's ε₁ first rises through zero at 1.44 eV, but with an ε₂ of 14 that is too damped to count as a plasmon. The lowest zero that is sharp, or has little loss, is the plasmon at 15.40 eV.", "For light polarised along a, the ε₂ of the transitions between bands is already over 1 at 0.3 eV, the lowest energy that is looked at, so no onset is given. A clear window, in which it stays under 1 just above the plasmon, is looked for only where the plasmon lies under 5 eV.", "At 633 nm, depending on the polarisation, it reflects 48% along a, 56% along b and 57% along c, a contrast of 9 points.", "The absorption of a small sphere of it in water has no strong, clear peak between 0.5 and 5 eV, but rises to 58 μm² per μm³ by 5 eV. The sphere's plasmon needs ε₁ near −3.5 and a small ε₂.", "From 0.74 eV to 1.44 eV, ε₁ is negative for one polarisation and positive for another, and that is the widest of several such stretches. But to count as hyperbolic it has to be larger in size than ε₂ in both, and no such range is 0.05 eV wide. Within that stretch it comes nearest at 1.33 eV, where ε is −4.3 + 13i along a, 8.2 + 27i along b and −0.97 + 28i along c."]}, "run_times": {"this_property": ["r²SCAN single point with independent-particle optics (6 atoms, 672 k-points, 48 empty bands, k·p interpolation between the k-points): 18 min on 4 vCPUs (AMD EPYC)."]}}